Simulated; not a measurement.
{"formula": "HfZr2Co", "space_group": "Cmcm", "property": "Bader charges", "method": {"name": "r²SCAN, with Bader's analysis of the density", "program": "our DFT code", "known_error": "In our tests on over 100 crystals, our DFT code's and VASP's mean charges of an element differed by 0.01 e in the median, and by about 0.3 e at most, in perchlorates, where our DFT code's match a calculation with all the electrons."}, "notes": ["A Bader charge is not an oxidation state: in a salt it's usually smaller, and in an alloy it also counts how the atoms share the space.", "Our own script averages the atoms' charges, and gives any maximum of the density on a bond between two like atoms of a non-metal or metalloid to those atoms.", "Electrons between the atoms, as in an electride, count as an atom's unless the density has a maximum there.", "The values leave out spin–orbit coupling.", "The remaining notes are on the crystal's structure and ground state.", "r²SCAN puts the magnetic metals Cr, Fe and Co too low in energy beside many of their compounds, so one that has been made can seem unstable, most of all where that element is among its competing phases.", "r²SCAN can give a metal moments that are too large, or that the real one lacks, and can choose the wrong order."], "structure": {"cell": {"a": 3.18, "b": 10.717, "c": 9.222}, "sites": [["Hf", "4c", 0, 0.0826, 0.25], ["Zr", "8f", 0, 0.368, 0.0554], ["Co", "4c", 0, 0.7737, 0.25]], "relaxed_in": "r²SCAN", "starting_structure": "a calculated one from the Alexandria database"}, "values": {"mean_charges_e": {"Hf": 0.62, "Zr": 0.64, "Co": -1.91}, "mean_basin_volumes_Å3": {"Hf": 20.0, "Zr": 19.0, "Co": 20.6}}, "ground_state": {"method": "r²SCAN", "program": "our DFT code", "energy_above_hull_meV_per_atom": 61, "magnetic_order": "antiferromagnetic"}, "run_times": {"this_property": ["Our DFT code, r²SCAN single point with Bader charges (16 atoms, 288 k-points, spin-polarised): 81 s on 16 vCPUs (Intel Xeon)."]}}